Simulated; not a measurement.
{"formula": "ErCo(CN)6·4H2O", "space_group": "Cmcm", "property": "orbital make-up of the electronic states", "method": {"name": "r²SCAN+rVV10, with Löwdin's projections of the states", "program": "our DFT code", "known_error": "In our tests on 61 crystals, our DFT code and VASP agreed within 0.05 eV on a centre and 1 point on a share nine times in ten, but another choice of orbitals often changes a share by 10 to 60% of itself, and typically moves a centre by 0.1 eV, or by 0.3 for an early metal's d and 0.7 for a metal's p."}, "notes": ["Our DFT code projects the states on free atoms' orbitals, made orthogonal by Löwdin's method, and our own script averages over energy, so counts and shares are approximate.", "A shell's centre is the mean energy of the middle 80% of its filled states, over all its element's atoms, and its marks are the means around their 10% and 90% points. Its count includes its share of the bonds, so a formally empty shell has one too.", "What a shell has below the lowest energy that is counted, as in the 2s bands of N, O and F, is left out, so its count can be short.", "Energies are from the valence-band top, and states are counted down to −12 eV. A shell may have gaps between its marks, so its centre is a mean and needn't be a level. Weight in a distant band can pull a mark far out, and the centre too.", "The shares of the highest filled and the lowest empty state are means over any states that are degenerate with them. Those within 0.3 eV can differ, since a flatter band nearby can outweigh that state.", "The rest of the states lies in shells that aren't named, such as most elements' outer s, or in no orbital, as between the atoms. Most metals' empty p shells aren't projected on, so their neighbours' counts and shares take in part of that weight.", "The d shell of Er is wide enough to take in part of the neighbours' states, so its weight in the filled states can be too high.", "The remaining notes are on the crystal's structure and ground state.", "Er is calculated as trivalent, with its 4f electrons held in the core, so their moment and levels are left out. Its PAW file is pslibrary's, regenerated with an added f projector that was set by agreement with VASP.", "The gap in r²SCAN+rVV10 is usually too narrow, but the 4f levels that are left out, above all Pr's and Tb's, can really lie inside a wide gap, and make the real one narrower still.", "r²SCAN puts the magnetic metals Cr, Fe and Co too low in energy beside many of their compounds, so this crystal's energy above the hull may be too high."], "values": {"filled_shells": {"Er 5d": {"electrons_per_atom": 1.3, "centre_eV": -3.37, "lower_mark_eV": -5.4, "upper_mark_eV": -1.7}, "Co 3d": {"electrons_per_atom": 7.6, "centre_eV": -1.73, "lower_mark_eV": -5.0, "upper_mark_eV": -0.1}, "C 2p": {"electrons_per_atom": 2.5, "centre_eV": -2.85, "lower_mark_eV": -6.0, "upper_mark_eV": -1.1}, "O 2p": {"electrons_per_atom": 5.0, "centre_eV": -3.64, "lower_mark_eV": -7.2, "upper_mark_eV": -1.0}, "N 2p": {"electrons_per_atom": 3.6, "centre_eV": -2.31, "lower_mark_eV": -4.8, "upper_mark_eV": -0.7}, "H 1s": {"electrons_per_atom": 0.4, "centre_eV": -6.74, "lower_mark_eV": -7.3, "upper_mark_eV": -4.0}}, "shares_within_0.3_eV_of_the_valence_band_top_percent": {"Co 3d": 63, "N 2p": 28, "C 2p": 4, "O 2p": 4, "the rest": 1}, "shares_within_0.3_eV_of_the_conduction_band_bottom_percent": {"Co 3d": 44, "C 2p": 13, "N 2p": 3, "Er 5d": 2, "the rest": 38}, "shares_of_the_highest_filled_state_percent": {"Co 3d": 64, "N 2p": 29, "C 2p": 6, "O 2p": 1}, "shares_of_the_lowest_empty_state_percent": {"Co 3d": 43, "C 2p": 14, "N 2p": 2, "Er 5d": 2, "H 1s": 1, "the rest": 38}}, "structure": {"cell": {"a": 7.222, "b": 12.385, "c": 13.321}, "sites": [["Er", "4c", 0, 0.3238, 0.25], ["Co", "4a", 0, 0, 0], ["C", "8f", 0, 0.1368, 0.0571], ["C", "16h", 0.1835, 0.0448, 0.589], ["O", "8f", 0, 0.3446, 0.6013], ["O", "8g", 0.247, 0.7127, 0.25], ["N", "8f", 0, 0.2222, 0.093], ["N", "16h", 0.2, 0.4253, 0.1421], ["H", "8f", 0, 0.3144, 0.5338], ["H", "8f", 0, 0.4223, 0.5939], ["H", "16h", 0.1727, 0.3047, 0.6908]], "relaxed_in": "r²SCAN+rVV10", "starting_structure": "a measured one from the Crystallography Open Database"}, "ground_state": {"method": "r²SCAN+rVV10", "program": "our DFT code", "energy_above_hull_meV_per_atom": 203, "magnetic_order_without_4f_moments": "none"}, "run_times": {"this_property": ["Our DFT code, r²SCAN+rVV10 single point with density of states (52 atoms, 48 k-points, 405-point k-mesh for the density of states): 87 s on 16 vCPUs (AMD EPYC)."]}}